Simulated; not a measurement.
{"formula": "ThRh2B2C", "space_group": "I4/mmm", "property": "Seebeck coefficient against doping and temperature", "of": {"carriers": "holes"}, "method": {"name": "Boltzmann equation at a constant relaxation time, on HSE06's bands with spin–orbit coupling, as our own script fitted them to its levels and r²SCAN's", "program": "The DFT code and BoltzTraP2 26.3.1", "known_error": "In our tests on five undoped semimetals at 300 K, it had the wrong sign in two, and missed the measured coefficients by 8 to 79 μV/K, while it gave another, Fe₂VAl, a false gap of about 1 eV. In later tests with the DFT code on ScAs and WSi₂, whose bands overlap by over 1 eV, it had the right signs, and missed their small coefficients by up to 7 μV/K. Our only test on a doped crystal whose bands overlap by over 0.1 eV in r²SCAN was Cu₃SbSe₄, which is really a semiconductor, and there it missed measured coefficients by up to 370 μV/K."}, "notes": ["Each mass is that of one parabolic band with as many holes and the same conductivity or Seebeck coefficient. Those are of the holes alone, and count the undoped crystal's own among them. The Seebeck mass is null where no such band was found.", "The values without an axis are for grains of all orientations side by side.", "While one sign of carrier conducts, the coefficient depends on how the relaxation time changes with energy, and not on its length. The second set of values has scattering in proportion to the density of states, which in doped crystals missed measurements by more, nearly always falling short, and sometimes had the wrong sign. Among undoped semimetals it had the measured sign in CoSi, NbP, NbAs, TaAs and ScAs, but on r²SCAN's bands not in Fe₂VAl.", "Doping only moves the Fermi level in the static crystal's bands, which is crude at 10²¹ per cm³. Phonon drag and polarons are left out, and whether the crystal can be so doped or so heated isn't calculated."], "caution": "Some of these results are doubtful; see the notes after them.", "structure": {"cell": {"a": 3.867, "c": 10.208}, "sites": [["Th", "2a", 0, 0, 0], ["Rh", "4d", 0, 0.5, 0.25], ["B", "4e", 0, 0, 0.3515], ["C", "2b", 0, 0, 0.5]], "relaxed_in": "r²SCAN", "starting_structure": "a calculated one from the Open Quantum Materials Database"}, "values": {"seebeck_coefficient_microvolt_per_K": null}, "ground_state": {"method": "r²SCAN", "program": "dft", "energy_above_hull_meV_per_atom": 0, "magnetic_order": "none"}, "notes_on_the_results": {"notes": ["The interpolation misses further points by about 13 meV, which is more than our check allows. So the figures are only a guide, and aren't counted as this crystal's values.", "The bands are r²SCAN's, corrected by a fit to HSE06's own levels at 77 k-points. Near the edges the fit misses a point that is left out of it by about 29 meV, on average.", "The bands have an overlap of 2.32 eV, against an overlap of 1.83 eV in r²SCAN with spin–orbit coupling. A narrow gap or an overlap can change much with the method, and these results with it. HSE06 places f bands only roughly, so these results would be unreliable if the narrow f bands of Th lay near a band edge, which this calculation doesn't tell.", "Within 0.3 eV of their top, the valence bands have maxima at the zone-boundary point k = (0, 0, 1) (one valley). Here k is in the reciprocal axes of the conventional cell. Near the conduction band's bottom the fit misses one of HSE06's own levels by 55 meV. Valleys with a barrier of under 15 meV between them count as one.", "BoltzTraP2 interpolated the bands from 827 k-points that symmetry leaves distinct, and misses further points in and around the overlap by about 13 meV.", "If the real crystal has a gap, even HSE06 may leave it too narrow or closed, since the structure was relaxed without one, which can move the bonds that set it.", "The undoped crystal's own electrons and holes change the coefficient by 10 μV/K or more up to 10²¹ per cm³ at 300 K, up to 10²¹ at 600 K and up to 10²¹ at 900 K, and the second set's often at heavier doping and lower temperature too. Those values, of which some even have their sign reversed, hang on the overlap, and on giving electrons and holes the same relaxation time.", "The undoped values hang on the overlap, and the coefficient above all on the assumption that electrons and holes have the same relaxation time. At 600 K the two sets disagree even in its sign, so the bands alone don't settle it.", "The highest power factor is sought among the dopings of 10¹⁷ to 10²¹ per cm³ that give the coefficient the carriers' own sign, and leave the Fermi level within 0.5 eV of the overlap. At 300 K it is still rising at one of those limits. At 600 and 900 K there is no such doping. At 300 K its coefficient is under 100 μV/K in size, so the carriers' own conduction of heat would leave a poor thermoelectric."]}, "run_times": {"this_property": ["r²SCAN+SOC single point with band energies, 11 runs (6 atoms, 800 k-points): from 9 s (bands at 55 k-points) to 18 s (bands at 131 k-points) on 16 vCPUs (AMD EPYC), summing to 2.5 min.", "Gaussian-process model of a hybrid's correction to the bands, 5 runs: 1 to 2 s each on 4 vCPUs (Intel Xeon), summing to 8 s.", "HSE06+SOC single point with band energies, 4 runs (6 atoms, 147 k-points, light settings): from 39 s to 48 s (both of those: bands at 13 k-points) on 16 vCPUs (AMD EPYC), summing to 2.8 min.", "BoltzTraP2, band interpolation and Boltzmann transport (6 atoms, 11 bands, 827 irreducible k-points): 42 s on 4 vCPUs (Intel Xeon).", "BoltzTraP2, band interpolation and search for valleys (6 atoms, 11 bands, 827 irreducible k-points): 30 s on 4 vCPUs (Intel Xeon).", "Together these used 90 vCPU-minutes."]}}